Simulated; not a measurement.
{"formula": "C14S4F8", "space_group": "P2_1/c", "property": "refractive index and optical absorption", "method": {"name": "r²SCAN+rVV10 by independent particles, moved to HSE06's gap, without excitons, local fields, phonons or spin–orbit coupling", "program": "dft", "known_error": "In our tests on three crystals of molecules or rare-gas atoms the refractive index was 6 to 9% too high, partly because their relaxed cells are denser than the measured ones."}, "notes": ["Local fields, which are strong in a molecule or a molecular ion, would lower the index most along its bonds, and can halve the birefringence.", "The onsets rest on HSE06's gap, which is too narrow in such crystals, and leave out excitons, which lower a real edge and so take back much of that error, or reverse it. In our two tests, that gap lay 0.3 and 0.4 eV above the measured edge of absorption.", "Coordinates of k are in the reciprocal axes of the conventional cell.", "The remaining notes are on the crystal's structure and ground state.", "In a crystal of molecules, the gap in r²SCAN+rVV10 was typically 35 to 45% narrower than by G₀W₀ in our tests."], "structure": {"cell": {"a": 12.343, "b": 3.867, "c": 14.665, "beta": 98.49}, "sites": [["C", "4e", 0.0185, 0.0115, 0.4592], ["C", "4e", 0.1875, 0.507, 0.1296], ["C", "4e", 0.226, 0.0161, 0.5447], ["C", "4e", 0.2526, 0.6633, 0.2035], ["C", "4e", 0.3285, 0.6182, 0.0361], ["C", "4e", 0.3554, 0.7071, 0.6947], ["C", "4e", 0.3935, 0.7285, 0.6105], ["S", "4e", 0.0561, 0.1445, 0.6438], ["S", "4e", 0.1452, 0.198, 0.4473], ["F", "4e", 0.2172, 0.6969, 0.2845], ["F", "4e", 0.3662, 0.6058, 0.9557], ["F", "4e", 0.4157, 0.5546, 0.766], ["F", "4e", 0.4901, 0.5946, 0.6009]], "relaxed_in": "r²SCAN+rVV10", "starting_structure": "a measured one from the Crystallography Open Database"}, "values": {"refractive_index_at_long_wavelengths": 1.91, "electronic_permittivity": 3.66, "refractive_index_at_589_nm": 1.99, "refractive_index_at_589_nm_by_polarisation": {"along b": 1.71, "at 11° from c": 2.08, "at 20° from a": 2.14}, "birefringence_at_long_wavelengths": 0.378, "birefringence_at_589_nm": 0.43, "abbe_number": 16, "onset_of_direct_absorption_at_1_per_μm_eV": 3.51, "onset_above_band_gap_eV": 0.32, "onset_of_direct_absorption_at_10_per_μm_eV": 3.88, "direct_absorption_at_589_nm_per_μm": 0, "efficiency_of_an_ideal_solar_cell_0.5_μm_thick_by_direct_absorption_percent": 0.9}, "ground_state": {"method": "r²SCAN+rVV10", "program": "dft", "energy_above_hull_meV_per_atom": 339, "magnetic_order": "none"}, "notes_on_the_results": {"notes": ["Every transition is moved up by 0.77 eV, which makes the least direct gap 3.51 eV, as in HSE06. The band gap in HSE06 is 3.18 eV, and without phonons nothing is absorbed between the two.", "The transition across r²SCAN+rVV10's least direct gap, at the zone-boundary point k = (0.5, 0, 0), is forbidden or nearly so: its Kane energy 2|p|²/m is under 0.01 eV. The first transition at that point whose mean Kane energy is 1 eV or more lies 0.41 eV higher.", "Some polarisation reaches 1 per μm at 3.51 eV, and at 4.20 eV all of them do, a spread of 0.70 eV. The first polarisation lies at 34° from c and the last at 34° from a, 81° apart. In between, the strongest absorption falls back to 0.34 per μm, at 3.74 eV.", "Up to 11 eV, the mean ε₂, smoothed by 0.1 eV, has 9 peaks, of which the lowest in energy and the most prominent are 0.77 at 3.9 eV, 5.1 at 4.8 eV, 4.0 at 6.2 eV and 2.7 at 8.1 eV.", "Sunlight (AM1.5G) offers 1.1 mA/cm² above the band gap of 3.18 eV, of which a film 500 nm thick on a mirror, with no reflection at its front, absorbs 0.3 by direct transitions. With only the radiative loss of a perfect absorber with that gap, a film's efficiency would be 0.9%. With so indirect a gap a real film also absorbs with a phonon's help, as silicon does, and could be far more efficient.", "The remaining notes are on the crystal's structure and ground state.", "Its volume ends 5% smaller than in the measured structure from which it began. The calculation leaves out thermal and zero-point expansion."]}, "run_times": {"this_property": ["HSE06 single point with band energies (52 atoms, 18 k-points, bands at 8 k-points): 50 s on 32 vCPUs (Intel Xeon).", "r²SCAN+rVV10 single point with independent-particle optics (52 atoms, 30 k-points, 286 bands, k·p interpolation between the k-points): 27 s on 16 vCPUs (AMD EPYC).", "r²SCAN+rVV10 single point with independent-particle optics (52 atoms, 30 k-points, 1 k-point for the optics, 80 empty bands): 41 s on 16 vCPUs (Intel Xeon).", "Together these used 45 vCPU-minutes."]}}